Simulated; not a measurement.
{"formula": "Ag7BiF12", "space_group": "R-3", "property": "plasma frequency and Fermi velocity", "method": {"name": "r²SCAN", "program": "The DFT code and BoltzTraP2 26.3.1", "known_error": "In our tests on 28 metals, its plasma frequencies missed the measured ones by 13% in the median and were mostly too high, most of all in the magnets Fe and FeSn, at 1.7 and 2.6 times the measured."}, "notes": ["BoltzTraP2 interpolated the bands from 354 irreducible k-points. The sums over the Fermi surface are at 300 K, without spin–orbit coupling. The plasma frequency is Drude's, unscreened. All electrons are taken to have one mean free path λ, which isn't calculated. Correlations that make electrons heavier are left out.", "These are the figures of the magnetic order that is given, and can change much with that order.", "The remaining notes are on the crystal's structure and ground state.", "Without a U, r²SCAN can turn an insulating oxide or halide with moments into a metal.", "r²SCAN can give a metal moments that are too large, or that the real one lacks, and can choose the wrong order."], "values": {"plasma_frequency_eV": 0.64, "rms_fermi_velocity_1e5_m_per_s": 0.65, "resistivity_times_mean_free_path_1e-16_ohm_m2": 85.7, "lowest_plasma_frequency_eV": 0.41, "highest_plasma_frequency_eV": 0.72, "resistivity_times_mean_free_path_along_best_axis_1e-16_ohm_m2": 68.0, "resistivity_times_mean_free_path_along_worst_axis_1e-16_ohm_m2": 180, "spin_polarisation_of_current_percent": -100}, "structure": {"cell": {"a": 12.812, "c": 6.525}, "sites": [["Ag", "3a", 0, 0, 0], ["Ag", "18f", 0.0116, 0.4343, 0.7899], ["Bi", "3b", 0, 0, 0.5], ["F", "18f", 0.025, 0.8777, 0.7206], ["F", "18f", 0.0428, 0.6155, 0.8275]], "relaxed_in": "r²SCAN", "starting_structure": "a calculated one from the Alexandria database"}, "ground_state": {"method": "r²SCAN", "program": "dft", "energy_above_hull_meV_per_atom": 99, "magnetic_order": "ferromagnetic"}, "notes_on_the_results": {"notes": ["The plasma frequency is 0.72 eV in the ab plane and 0.41 along c, with a root mean square of 0.64.", "The resistivity times λ is 68.0 × 10⁻¹⁶ Ω m² in the ab plane and 180 along c, with a harmonic mean of 85.7.", "The mean plasma frequency is 0.01 eV for the majority spin and 0.64 eV for the minority spin, which add in squares. In these sums the two spins have 0.00 and 0.56 states per eV and atom. With one relaxation time, the current's spin polarisation is 100%, in favour of the minority spin.", "The remaining notes are on the crystal's structure and ground state.", "The ground state's Fermi level lies about 0.3 eV below a gap of about 1.9 eV, with 2 holes between them for every 20 atoms."]}, "run_times": {"this_property": ["r²SCAN single point with band energies, 6 runs (20 atoms, 320 k-points, spin-polarised): from 31 s (bands at 50 k-points) to 87 s (bands at 320 k-points) on 16 vCPUs (AMD EPYC), summing to 5.4 min.", "BoltzTraP2, band interpolation and Boltzmann transport, 3 runs (20 atoms, 9 bands): from 4 s (50 irreducible k-points) to 4 s (354 irreducible k-points) on 4 vCPUs (AMD EPYC), summing to 12 s.", "Together these used 87 vCPU-minutes."]}}